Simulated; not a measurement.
{"formula": "BP", "space_group": "F-43m", "property": "sound speeds, the Debye temperature, and rough estimates of the thermal conductivity", "method": {"name": "Christoffel's equation for sound, starting from the crystal as relaxed in r²SCAN+D4", "program": "dft", "run_in": "r²SCAN+D4", "by_quantity": ["Debye temperature, longitudinal speed of sound, transverse speed of sound: r²SCAN+D4, from the elastic constants"], "in_general": "The elastic constants, from strained cells in the ground state's own method, give the speeds and the Debye temperature. Cahill's model gives the conductivity of a glass, and Slack's formula a rough one for the crystal, with no scattering calculated and the anharmonicity guessed from Poisson's ratio. In our test on 51 measured crystals, with r²SCAN's elastic constants, Slack's was typically off by a factor of 2.6, either way. The ground state's own program gives the stresses. Our own scripts fit the elastic constants to them, and apply the published formulas."}, "values": {"longitudinal_sound_speed_of_a_polycrystal_in_km/s": 11.65, "shear_sound_speed_of_a_polycrystal_in_km/s": 7.66, "Debye_mean_of_the_sound_speeds_in_km/s": 8.37, "highest_sound_speed_in_any_direction_in_km/s": 12.1, "lowest_sound_speed_in_any_direction_in_km/s": 6.95, "acoustic_impedance_of_a_polycrystal_in_MRayl": 35.0, "Debye_temperature_from_the_elastic_constants_in_K": 1102, "least_lattice_thermal_conductivity_at_300_K_by_Cahill's_model_in_W/(m_K)": 1.66, "lattice_thermal_conductivity_at_300_K_by_Slack's_formula_in_W/(m_K)": 433.3}, "structure": {"cell": {"a": 4.521}, "sites": [["B", "4a", 0, 0, 0], ["P", "4c", 0.25, 0.25, 0.25]], "relaxed_in": "r²SCAN+D4", "starting_structure": "a measured one from the Crystallography Open Database"}, "notes_on_the_results": {"notes": ["Sound, from the elastic constants by the DFT code's r²SCAN+D4: in a polycrystal 11.65 km/s lengthwise and 7.66 in shear, from a bulk modulus of 172 GPa, a shear modulus of 176 GPa and a density of 3.00 g/cm³. Its acoustic impedance is 35.0 MRayl.", "The three waves' speeds in km/s are 11.03, 8.18 and 8.18 along a. Over all directions they range from 6.95 to 12.10.", "Debye temperature: 1102 K, from a mean speed of 8.37 km/s, which is over the single crystal's directions and weights the slowest waves most.", "Cahill's model gives 1.66 W/(m K) at 300 K for the conductivity that its lattice would have as a glass, which is roughly the least that it could have.", "Slack's formula gives 430 W/(m K) at 300 K, for 2 atoms in the primitive cell and a Grüneisen parameter of 1.02, which is only guessed from Poisson's ratio, 0.12. No scattering of phonons was calculated.", "A scan of these strained cells with the program dftd4 found no sharp step in D4."]}, "run_times": {"this_calculation": ["r²SCAN+D4 relaxation in a fixed cell for the elastic constants, 3 runs (2 atoms, 9×9×9 k-mesh): from 1 s (1 step) to 5 s (3 steps) on 4 vCPUs, summing to 11 s.", "dftd4, D4 dispersion coefficients under strain (2 atoms): 1 s on 4 vCPUs (AMD EPYC).", "Together these used 48 vCPU-seconds."]}}